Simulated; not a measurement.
{"formula": "C12H14N4O4Zn", "space_group": "C2/c", "property": "band gap under pressure", "method": {"name": "r²SCAN+rVV10, from cells of slightly less and more volume with the shape and atoms relaxed, at 0 K", "program": "dft", "known_error": "In our tests of r²SCAN on nine mostly stiff crystals without moments, the gap's dE/d ln V was on average 1.0 eV from the measured one and its dE/dP 7 meV per GPa, though a soft crystal's error per GPa can be many times that."}, "notes": ["Its molecules, chains or layers are only weakly bound to one another, so the modulus, and any slope per GPa, is rough.", "The remaining notes are on the crystal's structure and ground state.", "The gap in r²SCAN+rVV10 is typically 20 to 30% too narrow, by our tests."], "caution": "Some of these results are doubtful; see the notes after them.", "structure": {"cell": {"a": 10.841, "b": 13.376, "c": 9.413, "beta": 92.85}, "sites": [["Zn", "4e", 0, 0.1047, 0.25], ["C", "8f", 0.0593, 0.0288, 0.5268], ["C", "8f", 0.0628, 0.4879, 0.4715], ["C", "8f", 0.0851, 0.2606, 0.0464], ["C", "8f", 0.131, 0.42, 0.9217], ["C", "8f", 0.1968, 0.2766, 0.241], ["C", "8f", 0.2199, 0.3585, 0.1591], ["O", "8f", 0.0995, 0.0107, 0.651], ["O", "8f", 0.106, 0.0887, 0.4416], ["N", "8f", 0.1126, 0.2158, 0.1691], ["N", "8f", 0.1484, 0.3467, 0.0355], ["H", "8f", 0.0196, 0.2339, 0.9651], ["H", "8f", 0.0531, 0.4365, 0.3811], ["H", "8f", 0.0783, 0.3824, 0.8353], ["H", "8f", 0.1215, 0.4494, 0.5526], ["H", "8f", 0.2208, 0.4403, 0.8833], ["H", "8f", 0.2207, 0.0779, 0.8209], ["H", "8f", 0.2341, 0.2581, 0.3461]], "relaxed_in": "r²SCAN+rVV10", "starting_structure": "a measured one from the Crystallography Open Database"}, "values": {"gap_slope_with_pressure_meV_per_GPa": -63.6, "gap_slope_with_log_volume_eV": 1.06, "least_direct_gap_slope_with_log_volume_eV": 0.95, "hydrostatic_bulk_modulus_GPa": 16.6}, "ground_state": {"method": "r²SCAN+rVV10", "program": "dft", "energy_above_hull_meV_per_atom": 168, "band_gap_eV": 3.6, "magnetic_order": "none"}, "notes_on_the_results": {"notes": ["With 2% less and more volume (steps of 0.02 in ln V), and the shape and atoms relaxed, the pressure changes by +0.36 and −0.31 GPa, which is a bulk modulus of 16.6 GPa. Each 1% of volume changes a by 0.64%, b by 0.16% and c by 0.19%, and the angles too.", "The r²SCAN+rVV10 gap changes by −21 meV when squeezed and by +21 meV when stretched, so dE/d ln V is 1.06 eV and dE/dP is −63.6 meV per GPa.", "The least direct gap changes by −19 meV when squeezed and by +19 meV when stretched, so its dE/d ln V is 0.95 eV and its dE/dP is −57.1 meV per GPa.", "A slope of under 1 eV in the volume is within the method's error, so even its sign is unsure."]}, "run_times": {"this_property": ["r²SCAN+rVV10 relaxation in a fixed cell, 9 runs (70 atoms, 60 k-points): from 23 s (1 step) to 89 s (9 steps) on 16 vCPUs (AMD EPYC), summing to 8.0 min.", "r²SCAN+rVV10 single point with band energies, 3 runs (70 atoms, 18 k-points): from 14 s (bands at 25 k-points) to 14 s (bands at 31 k-points) on 16 vCPUs (AMD EPYC), summing to 42 s.", "Together these used 2.3 vCPU-hours."]}}